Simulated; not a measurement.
{"formula": "LaZnB5O10", "space_group": "P2_1/c", "property": "refractive index and optical absorption", "method": {"name": "r²SCAN by independent particles, moved to HSE06's gap, without excitons, local fields, phonons or spin–orbit coupling", "program": "dft", "known_error": "In our tests on 54 crystals with direct gaps over 1.2 eV, it missed the refractive index measured below the gap by 3% on average, while Abbe numbers were about a quarter too high, and absorption near the edge was often only half the measured."}, "notes": ["r²SCAN misplaces the f levels of La, so the transitions from or to them are unreliable.", "The onsets share the error of HSE06's gap. In our tests on 19 crystals other than halides to which it gave over 6 eV, HSE06 missed the measured gap, mostly an edge of absorption, by 0.65 eV on average, and was usually too narrow.", "Coordinates of k are in the reciprocal axes of the conventional cell.", "The remaining notes are on the crystal's structure and ground state.", "The gap in r²SCAN is typically 20 to 30% too narrow, by our tests."], "structure": {"cell": {"a": 8.783, "b": 7.61, "c": 12.674, "beta": 131.26}, "sites": [["La", "4e", 0.0537, 0.1842, 0.2348], ["Zn", "4e", 0.4903, 0.5877, 0.8802], ["B", "4e", 0.0957, 0.6728, 0.6103], ["B", "4e", 0.1576, 0.5945, 0.0071], ["B", "4e", 0.2683, 0.0345, 0.0521], ["B", "4e", 0.3559, 0.5832, 0.2671], ["B", "4e", 0.4888, 0.1847, 0.9156], ["O", "4e", 0.0306, 0.7202, 0.9916], ["O", "4e", 0.085, 0.108, 0.9152], ["O", "4e", 0.1207, 0.5391, 0.8915], ["O", "4e", 0.2146, 0.7195, 0.2397], ["O", "4e", 0.2281, 0.5224, 0.6433], ["O", "4e", 0.3184, 0.6253, 0.5098], ["O", "4e", 0.3221, 0.5373, 0.1384], ["O", "4e", 0.3273, 0.0805, 0.8136], ["O", "4e", 0.4389, 0.1531, 0.4328], ["O", "4e", 0.44, 0.1545, 0.1276]], "relaxed_in": "r²SCAN", "starting_structure": "a measured one from the Crystallography Open Database"}, "values": {"refractive_index_at_long_wavelengths": 1.74, "electronic_permittivity": 3.02, "refractive_index_at_589_nm": 1.75, "refractive_index_at_589_nm_by_polarisation": {"at 10° from a": 1.73, "along b": 1.76, "nearly perpendicular to the ab plane": 1.77}, "birefringence_at_long_wavelengths": 0.034, "birefringence_at_589_nm": 0.036, "abbe_number": 77, "onset_of_direct_absorption_at_1_per_μm_eV": 7.3, "onset_above_band_gap_eV": 0.12, "onset_of_direct_absorption_at_10_per_μm_eV": 7.62, "direct_absorption_at_589_nm_per_μm": 0, "efficiency_of_an_ideal_solar_cell_0.5_μm_thick_by_direct_absorption_percent": 0.0}, "ground_state": {"method": "r²SCAN", "program": "dft", "energy_above_hull_meV_per_atom": 0, "magnetic_order": "none"}, "notes_on_the_results": {"notes": ["Every transition is moved up by 1.61 eV, which makes the least direct gap 7.22 eV, as in HSE06. The band gap in HSE06 is 7.18 eV, and without phonons nothing is absorbed between the two.", "The transition across r²SCAN's least direct gap, at a point near k = (0, 0.14, 0.06), is forbidden or nearly so: its Kane energy 2|p|²/m is under 0.01 eV. The first transition at that point whose mean Kane energy is 1 eV or more lies 1.53 eV higher.", "The polarisations' onsets lie close together: their spread, from where one reaches 1 per μm to where all do, is 0.03 eV.", "Up to 14 eV, the mean ε₂, smoothed, has a peak of 3.7 at 11.6 eV."]}, "run_times": {"this_property": ["HSE06 single point with band energies (68 atoms, 12 k-points, bands at 8 k-points): 97 s on 16 vCPUs (AMD EPYC).", "r²SCAN single point with independent-particle optics, 2 runs (68 atoms, 36 k-points): 36 s (1 k-point for the optics, 164 empty bands) and 27 min (216 empty bands) on 16 vCPUs (AMD EPYC).", "Together these used 7.7 vCPU-hours."]}}